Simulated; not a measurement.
{"formula": "BaPd2Zn3", "space_group": "Cmcm", "property": "relaxed structure and formation energy", "method": {"name": "r²SCAN", "program": "dft", "known_error": "On alloys and other crystals with few anions or none in our tests, it missed measured formation enthalpies by 0.05 eV per atom and volumes by 1.5% on average. Its competing phases and elements may have used any of our builds. Put on one zero, their energies agreed within 0.13 meV per atom in nine of ten, but about one magnetic run in fifty ended in another state."}, "notes": ["A learned potential took the relaxation's first steps, and DFT finished it. No distortion of lower symmetry was looked for, except any that an order of spins or orbitals brings, so the crystal may be unstable against one.", "The hull is built from a list of measured and predicted phases of these elements, in the same method. Most of those were relaxed by a learned potential and then loosely by DFT, which in a few left the potential's cell as it was.", "In our tests the cohesive energies of 22 transition metals missed by 0.4 eV per atom on average, and a compound carries its elements' errors in proportion.", "The states at the Fermi level are averaged over about 0.1 eV.", "A label such as Zn1 counts that element's sites, in the structure's order.", "The formation energy is relative to bcc Ba, fcc Pd (ferromagnetic in r²SCAN, unlike the real metal; the moments lower that metal by about 10 meV per Pd atom) and hcp Zn.", "Our list of phases has no other structure of this formula, so none was compared."], "values": {"formation_energy_eV_per_atom": -0.529, "energy_above_hull_meV_per_atom": 0, "cohesive_energy_eV_per_atom": 2.97, "band_gap_eV": 0.0, "states_at_fermi_level_per_eV_per_atom": 0.5, "unenhanced_sommerfeld_coefficient_mJ_per_K2_per_mol_of_atoms": 1.17, "density_g_per_cm3": 7.59, "volume_Å3_per_atom": 19.93, "magnetic_order": "none", "dimensions_of_bonding": 3, "is_polar": false, "nearest_neighbours_Å": {"Pd–Zn": 2.56, "Zn–Zn": 2.58, "Ba–Zn": 3.32}, "neighbours": {"Ba": "11 Zn at 3.32 to 3.76 Å, 8 Pd at 3.70 Å and 2 Ba at 3.89 Å", "Pd": "6 Zn (2 at 2.56, 2 at 2.60 and 2 at 2.63 Å), 2 Pd at 2.82 Å and 4 Ba at 3.70 Å", "Zn1": "4 Zn (2 at 2.58 and 2 at 3.10 Å), 4 Pd at 2.60 Å and 3 Ba (1 at 3.34 and 2 at 3.50 Å)", "Zn2": "4 Pd (2 at 2.56 and 2 at 2.63 Å), 3 Zn (1 at 2.58 and 2 at 3.08 Å) and 4 Ba (1 at 3.32, 2 at 3.52 and 1 at 3.76 Å)"}, "lowest_mixture_of_other_formulas": [{"formula": "BaPd3Zn2", "space_group": "P6/mmm", "share_of_atoms": 0.667, "formation_energy_eV_per_atom": -0.656, "structure_is_from": "Alexandria"}, {"formula": "BaZn5", "space_group": "Cmcm", "share_of_atoms": 0.333, "formation_energy_eV_per_atom": -0.26, "structure_is_from": "the Materials Project"}], "energy_above_that_mixture_meV_per_atom": -5}, "structure": {"cell": {"a": 10.49, "b": 8.076, "c": 5.646}, "sites": [["Ba", "4c", 0, 0.1656, 0.25], ["Pd", "8e", 0.3006, 0, 0], ["Zn", "4c", 0, 0.5788, 0.25], ["Zn", "8g", 0.1943, 0.7741, 0.25]], "relaxed_in": "r²SCAN", "before_relaxation": {"source": "a calculated one from the Open Quantum Materials Database", "space_group": "Cmcm", "cell": {"a": 10.534, "b": 8.228, "c": 5.684}, "sites": [["Ba", "4c", 0, 0.1683, 0.25], ["Pd", "8e", 0.2976, 0, 0], ["Zn", "4c", 0, 0.5732, 0.25], ["Zn", "8g", 0.1917, 0.7746, 0.25]]}}, "notes_on_the_results": {"notes": ["The relaxed crystal is itself among the listed phases, one from OQMD.", "No lower state came from starting with parallel spins."]}, "run_times": {"relaxation_and_ground_state": ["The learned potential PET-MAD, first guess at the structure, which DFT may not use (12 atoms): 13 s on 4 vCPUs (AMD EPYC).", "r²SCAN single point, 5 runs (12 atoms): from 16 s (160 k-points, light settings) to 33 s (360 k-points) on 4 vCPUs (AMD EPYC), summing to 2.1 min.", "r²SCAN relaxation (12 atoms, 180 k-points, 5 steps): 13 s on 16 vCPUs (AMD EPYC).", "r²SCAN single point with band energies (12 atoms, 192 k-points, bands at 171 k-points): 19 s on 16 vCPUs (AMD EPYC).", "Together these used 18 vCPU-minutes."]}}